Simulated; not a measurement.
{"material": "P2₁/m Pt₆Si₅(001) on R-3m MoB₂(01-12)", "family": "joints between two conductors", "design": {"substrate": "MoB2", "film": "Pt6Si5", "fit": 1}, "method": "One abrupt interface between two stoichiometric slabs in vacuum, at 0 K, with the film strained to the substrate. Indices are on the axes of each space group's standard setting. Each crystal was relaxed beforehand in r²SCAN+rVV10 in VASP. The learned potential PET-MAD ranked its faces and endings, and with D3 chose the arrangement, and but for magnetic metals and some other magnets set the film's thinning and inner displacements and each slab's far face, which DFT holds as they are. r²SCAN+rVV10 in our DFT code (PAW, 480 eV, dipole correction) relaxed up to 6 Å on each side of the interface, and the same atoms of each slab alone, for up to three pairs of endings. The values are those of the pair with the highest work of separation less the cost of its two cuts, which is the potential's less what the bare slabs gain in DFT.", "check_against_measurements": {"summary": "The works were compared with published values for 30 pairs. The 6 pairs of solid elements, whose values rest on estimated surface energies, were 0.27 J/m² off (root mean square), but the 24 of a metal on a carbide, nitride or boride, mostly measured as liquid drops and then raised by 28% (the median by which the solid metals' calculated surface energies exceed their liquids' measured surface tensions), were 1.3 J/m² too high on average, and their differences hardly beat predicting none (1.15 against 1.26 J/m²). The work functions of 41 faces, nearly all of elements, were 0.31 eV off, and 0.11 eV too low on average. Works between other compounds, and the distance, are unchecked. About a fifth of the library was added after this comparison: most of its magnets, ordered alloys and semimetals, every crystal of over 24 atoms, and those with Pr, Nd or a noble gas.", "properties": {"work of separation": {"bar": "missed, with an error in a change of 1.18 J/m², against a bar of 0.45 and 1.44 for predicting no change", "least_change_taken_as_resolved": "1.45 J/m²"}, "contact potential": {"bar": "missed, with an error in a change of 0.41 eV, against a bar of 0.30 and 0.82 for predicting no change", "least_change_taken_as_resolved": "0.45 eV"}}}, "warnings": ["Nothing tests how far the two crystals would react in time, or whether this interface could be grown. Other faces, endings or oxygen contents can give very different values."], "substrate": {"formula": "MoB2", "space_group": "R-3m", "lattice_lengths_A": [3.009, 3.009, 20.905], "face": "(01-12)", "cells_in_the_ending": 1, "outer_planes_before_relaxing": "Mo, B₂ at 0.5 Å, B₂ at 1.3 Å, Mo at 1.8 Å", "on_the_relaxed_bare_face": "each element's outermost atom lies at a depth of 0.0 Å for Mo and 0.2 Å for B", "bare_work_function_eV": 4.27}, "film": {"formula": "Pt6Si5", "space_group": "P2_1/m", "lattice_lengths_A": [6.174, 3.518, 15.455], "face": "(001)", "cells_in_the_ending": 1, "outer_planes_before_relaxing": "Pt, PtSi at 0.4 Å, Si at 1.7 Å, PtSi at 2.6 Å", "on_the_relaxed_bare_face": "each element's outermost atom lies at a depth of 0.0 Å for Pt and 0.0 Å for Si", "note": "The lattice lengths are the unstrained crystal's, and the bare levels the strained film's.", "bare_work_function_eV": 5.18}, "fit": "2 cells of Pt₆Si₅(001) on 2 of MoB₂(01-12), with [100] along [2-1-10], in 43.2 Å² and 104 atoms; the film is strained by +2.1% and −2.5% in the plane and +0.3% along its normal", "values": {"work_of_separation_J_per_m2": 3.47, "shortest_distance_across_A": 2.11, "contact_potential_eV": 0.92}, "standard_errors": {}, "definitions": {"work_of_separation_J_per_m2": "The energy to part the interface into two relaxed slabs, with the film still strained.", "shortest_distance_across_A": "The shortest distance between an atom of the substrate and one of the film.", "contact_potential_eV": "The film's work function less the substrate's, on the bare faces that join."}, "search": ["the learned potential PET-MAD, with D3's dispersion, relaxed 48 placings of 3 pairs of endings, and has a work of separation of 3.43 J/m² for this one", "MoB₂ ends, before relaxing and in one cell of its face, in Mo, B₂ at 0.5 Å, B₂ at 1.3 Å, Mo at 1.8 Å", "Pt₆Si₅ ends, before relaxing and in one cell of its face, in Pt, PtSi at 0.4 Å, Si at 1.7 Å, PtSi at 2.6 Å"], "other_endings": ["in the same DFT with Pt₆Si₅ ending in Si, PtSi at 0.8 Å, Pt₂ at 2.5 Å, which ranks 0.14 J/m² behind: contact potential +0.77 eV and work of separation 3.42 J/m², with a bare work function of 5.04 eV for Pt₆Si₅ and Si–B nearest across (its joined cell's furthest atom, of Si, moved 1.51 Å; less sure, for a rearranged joined cell and a rearranged bare slab)", "in the same DFT with Pt₆Si₅ ending in PtSi, Pt at 0.4 Å, Pt at 2.0 Å, PtSi at 2.3 Å, which ranks 0.21 J/m² behind: contact potential +0.94 eV and work of separation 3.36 J/m², with a bare work function of 5.21 eV for Pt₆Si₅ and Si–B nearest across (its joined cell's furthest atom, of Pt, moved 1.16 Å)"], "bonding": "shortest distance across 2.11 Å (Pt–B, the film's atom first); contacts within 1.17 times their covalent radii and 0.7 Å of both atoms' shortest: Pt–B 6.9 per nm² at 2.11–2.52 Å, Si–B 2.3 per nm² at 2.15 Å, Si–Mo 4.6 per nm² at 2.54–2.78 Å, Pt–Mo 6.9 per nm² at 2.68–2.98 Å", "structure": {"cell_A": [[6.019, 0.0, 0.0], [0.0, 7.182, 0.0], [0.0, 0.0, 40.32]], "symbols": "Mo B B B B Mo Mo B B B B Mo Mo B B B B Mo Mo B B B B Mo Mo B B B B Mo Mo B B B B Mo Mo B B B B Mo Mo B B B B Mo Mo B B B B Mo Mo B B B B Mo Pt Si Pt Si Pt Si Pt Pt Si Si Pt Pt Si Si Pt Pt Si Pt Si Pt Si Pt Pt Si Pt Si Pt Si Pt Pt Si Si Pt Pt Si Si Pt Pt Si Pt Si Pt Si Pt", "substrate_atoms": 60, "positions_from_the_learned_potential_A": [[1.5, 2.58, 6.74], [3.01, 4.21, 6.99], [1.5, 0.44, 7.46], [3.01, 1.18, 7.72], [1.5, 4.58, 7.68], [3.01, 6.18, 8.36], [3.01, 3.13, 9.1], [1.5, 4.82, 9.52], [3.01, 0.98, 9.66], [1.5, 1.8, 10.32], [3.01, 5.08, 10.37], [1.51, 6.81, 10.84], [1.5, 3.75, 11.61], [3.01, 5.48, 12.08], [1.5, 1.61, 12.15], [0.0, 2.42, 12.84], [1.5, 5.74, 12.91], [3.01, 0.27, 13.38], [0.0, 4.4, 14.15], [1.5, 6.12, 14.61], [3.01, 2.23, 14.66], [1.5, 3.06, 15.31], [6.01, 6.38, 15.47], [1.5, 0.9, 15.85], [1.51, 5.02, 16.63], [3.03, 6.67, 17.2], [1.49, 2.84, 17.1], [0.02, 3.65, 17.75], [1.52, 6.95, 17.97], [2.97, 1.49, 18.17], [4.51, 2.58, 6.74], [6.02, 4.21, 6.99], [4.51, 0.44, 7.46], [6.02, 1.18, 7.72], [4.51, 4.58, 7.68], [0.0, 6.18, 8.36], [6.02, 3.13, 9.1], [4.51, 4.82, 9.52], [6.02, 0.98, 9.66], [4.51, 1.8, 10.32], [6.02, 5.08, 10.37], [4.51, 6.81, 10.84], [4.51, 3.75, 11.61], [6.02, 5.48, 12.08], [4.51, 1.61, 12.15], [3.01, 2.42, 12.84], [4.51, 5.74, 12.91], [6.02, 0.27, 13.38], [3.01, 4.4, 14.15], [4.52, 6.12, 14.62], [6.01, 2.23, 14.66], [4.52, 3.06, 15.35], [3.02, 6.38, 15.45], [4.52, 0.92, 15.9], [4.52, 5.03, 16.69], [0.0, 6.69, 17.22], [4.49, 2.88, 17.2], [2.96, 3.64, 17.75], [4.53, 6.9, 18.08], [0.01, 1.53, 18.32], [4.83, 1.82, 33.58], [1.15, 1.81, 33.46], [2.64, 0.02, 33.42], [4.64, 0.02, 32.05], [0.16, 1.81, 31.13], [1.92, 0.02, 31.17], [4.52, 0.02, 29.61], [2.3, 1.82, 29.52], [5.93, 1.82, 28.69], [2.9, 0.01, 27.82], [5.2, 0.04, 26.87], [1.56, 1.79, 26.8], [3.86, 1.82, 25.85], [0.82, 0.01, 24.97], [4.46, 7.07, 24.16], [2.25, 1.86, 24.07], [4.56, 1.8, 22.76], [0.55, 0.07, 22.53], [2.04, 1.89, 21.6], [4.1, 1.95, 20.47], [5.44, 0.08, 20.37], [1.75, 0.02, 20.11], [4.83, 5.41, 33.58], [1.15, 5.4, 33.46], [2.64, 3.61, 33.42], [4.64, 3.61, 32.05], [0.16, 5.41, 31.13], [1.92, 3.61, 31.17], [4.52, 3.61, 29.61], [2.3, 5.41, 29.52], [5.93, 5.41, 28.69], [2.9, 3.6, 27.82], [5.2, 3.63, 26.87], [1.56, 5.38, 26.8], [3.86, 5.42, 25.85], [0.82, 3.6, 24.97], [4.56, 3.73, 24.12], [2.21, 5.37, 24.04], [4.78, 5.44, 22.37], [0.6, 3.68, 22.3], [2.15, 5.4, 21.61], [4.04, 5.48, 20.02], [5.56, 3.69, 20.01], [1.89, 3.63, 19.7]], "relaxed_positions_A": [[1.5, 2.58, 6.74], [3.01, 4.21, 6.99], [1.5, 0.44, 7.46], [3.01, 1.18, 7.72], [1.5, 4.58, 7.68], [3.01, 6.18, 8.36], [3.01, 3.13, 9.1], [1.5, 4.82, 9.52], [3.01, 0.98, 9.66], [1.5, 1.8, 10.32], [3.01, 5.08, 10.37], [1.51, 6.81, 10.84], [1.5, 3.75, 11.61], [3.01, 5.48, 12.08], [1.5, 1.61, 12.15], [0.0, 2.42, 12.84], [1.5, 5.74, 12.91], [3.01, 0.27, 13.38], [0.0, 4.4, 14.16], [1.51, 6.13, 14.61], [3.02, 2.24, 14.66], [1.51, 3.04, 15.29], [6.02, 6.4, 15.46], [1.5, 0.93, 15.88], [1.51, 5.07, 16.66], [3.04, 6.73, 17.2], [1.52, 2.85, 17.13], [0.02, 3.66, 17.69], [1.53, 6.99, 17.98], [3.04, 1.52, 18.28], [4.51, 2.58, 6.74], [6.02, 4.21, 6.99], [4.51, 0.44, 7.46], [6.02, 1.18, 7.72], [4.51, 4.58, 7.68], [0.0, 6.18, 8.36], [6.02, 3.13, 9.1], [4.51, 4.82, 9.52], [6.02, 0.98, 9.66], [4.51, 1.8, 10.32], [6.02, 5.08, 10.37], [4.51, 6.81, 10.84], [4.51, 3.75, 11.61], [6.02, 5.48, 12.08], [4.51, 1.61, 12.15], [3.01, 2.42, 12.84], [4.51, 5.74, 12.91], [6.02, 0.27, 13.38], [3.02, 4.4, 14.15], [4.52, 6.15, 14.61], [6.02, 2.24, 14.66], [4.52, 3.06, 15.34], [3.02, 6.41, 15.45], [4.52, 0.93, 15.94], [4.53, 5.07, 16.7], [0.01, 6.73, 17.22], [4.49, 2.88, 17.19], [2.99, 3.65, 17.76], [4.54, 6.96, 18.08], [0.0, 1.56, 18.33], [4.6, 1.72, 33.56], [0.92, 1.72, 33.44], [2.41, -0.08, 33.4], [4.42, -0.08, 32.03], [-0.07, 1.72, 31.11], [1.7, -0.08, 31.15], [4.3, -0.07, 29.59], [2.08, 1.73, 29.5], [5.71, 1.72, 28.67], [2.68, -0.09, 27.8], [4.98, -0.06, 26.85], [1.34, 1.7, 26.78], [3.63, 1.73, 25.82], [0.6, -0.08, 24.95], [4.27, 6.91, 24.11], [2.06, 1.78, 24.04], [4.34, 1.73, 22.89], [0.41, 0.05, 22.5], [2.01, 1.8, 21.51], [4.2, 2.19, 20.6], [5.29, 0.16, 20.32], [1.62, -0.11, 20.09], [4.6, 5.31, 33.56], [0.92, 5.31, 33.44], [2.41, 3.51, 33.4], [4.42, 3.52, 32.03], [-0.07, 5.31, 31.11], [1.7, 3.51, 31.15], [4.3, 3.52, 29.59], [2.08, 5.32, 29.5], [5.71, 5.31, 28.67], [2.68, 3.5, 27.8], [4.98, 3.53, 26.85], [1.34, 5.29, 26.78], [3.63, 5.32, 25.82], [0.6, 3.51, 24.95], [4.37, 3.77, 24.06], [1.95, 5.27, 24.01], [4.79, 5.4, 22.29], [0.38, 3.49, 22.22], [2.0, 5.31, 21.64], [3.92, 5.51, 20.04], [5.58, 3.9, 19.77], [1.88, 3.66, 19.73]], "largest_force_eV_per_A": 0.074}, "run_times": ["structure search with the learned potential PET-MAD and D3 (104 atoms): 260 s on 16 vCPUs (AMD EPYC).", "r²SCAN+rVV10 relaxation of a slab in our DFT code, 7 runs (44 to 104 atoms): 69 to 258 s each on 16 vCPUs (AMD EPYC, Intel Xeon).", "r²SCAN+rVV10 single point of a slab in our DFT code, 7 runs (44 to 104 atoms): 40 to 442 s each on 16 vCPUs (AMD EPYC)."]}